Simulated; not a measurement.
{"formula": "Ni2Pt5Zn", "space_group": "Pbam", "property": "magnetic ground state among collinear orders", "method": {"name": "r²SCAN", "program": "dft", "known_error": "On metals of V to Ni other than oxides and halides in our tests, it told rightly whether a magnet has a net moment or is an antiferromagnet in 82 of 96, made strong magnets' net moments 14% too large on average, and gave moments to 13 of 22 that have no magnetic order. Its competing phases and elements may have used any of our builds. Put on one zero, their energies agreed within 0.13 meV per atom in nine of ten, but about one magnetic run in fifty ended in another state."}, "notes": ["The moments are spins alone, and a site's is that within a sphere whose radius is about 0.4 of its atom's shortest bond.", "A label such as Pt1 counts that element's sites, in the structure's order.", "The values with spin–orbit coupling rest on a further run, with no atom moved and the spins started along c. All the others leave it out.", "Moments that are too large can reverse the polarisation's sign, as they do in iron.", "In our tests r²SCAN made most magnetic metals' net moments too large, a few by over half. A weak moment can be several times too large, and even a large one may not be real."], "caution": "Some of these results are doubtful; see the notes after them.", "values": {"magnetic_order": "ferromagnetic", "kind_of_order_is_decided_in_this_method": true, "net_moment_μB_per_formula_unit": 2.74, "magnetisation_T": 0.29, "site_moments_μB": {"Ni": 0.95, "Pt1": 0.18, "Pt2": 0.2, "Pt3": 0.23}, "spin_polarisation_at_fermi_level_percent": -30, "with_spin_orbit": {"sizes_of_spin_moments_μB": {"Ni": 0.9, "Pt": 0.2}, "net_spin_moment_μB_per_formula_unit": 2.65}, "without_it_on_the_same_k_points": {"sizes_of_spin_moments_μB": {"Ni": 0.96, "Pt": 0.22}, "net_spin_moment_μB_per_formula_unit": 2.85}, "list_of_orders": [{"order": "parallel spins", "energy_meV_per_magnetic_atom": 0}, {"order": "spins opposed in 2/3 of the Ni–Ni pairs at 3.73 Å and none at 3.88 Å", "energy_meV_per_magnetic_atom": 10.2}, {"order": "spins opposed in 1/3 of the Ni–Ni pairs at 3.73 Å and none at 3.88 Å", "energy_meV_per_magnetic_atom": 15.3}, {"order": "spins opposed in all of the Ni–Ni pairs at 3.73 Å and all at 3.88 Å", "energy_meV_per_magnetic_atom": 18.6}]}, "structure": {"cell": {"a": 5.389, "b": 10.723, "c": 3.875}, "sites": [["Ni", "4g", 0.2311, 0.1291, 0], ["Pt", "2b", 0, 0, 0.5], ["Pt", "4g", 0.2325, 0.3803, 0], ["Pt", "4h", 0.0248, 0.7431, 0.5], ["Zn", "2d", 0, 0.5, 0.5]], "relaxed_in": "r²SCAN", "starting_structure": "a calculated one from the Alexandria database"}, "ground_state": {"method": "r²SCAN", "program": "dft", "energy_above_hull_meV_per_atom": 24}, "notes_on_the_results": {"notes": ["By their coarse meshes of k-points, the list's energies can be several meV off.", "The polarisation is averaged over about 0.1 eV, and is negative since it favours the minority spin.", "This is the lowest state found from 14 collinear starts. The list's distances and energies, per Ni, are from rougher runs with fewer k-points, on the structure relaxed from parallel spins. With the two compared states relaxed and with the full k-points, the best other state of short period (spins opposed in all of the pairs at 3.73 Å and all at 3.88 Å) lies 16.8 meV per Ni higher. An order that turns over less often, as with two layers up and two down, or unevenly, as with one spin in four, lies closer to parallel spins, at +6.9 meV per Ni with the full k-points, but isn't counted as the best other state. At least one more order whose period is longer than the shortest in its direction lies closer too, and isn't counted either. The list leaves out further states, from +19.5 up."]}}